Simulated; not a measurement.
{"series": "on bare W(110): MCl₄ dissociates at its bond to Cl", "what_changes": "the central atom M", "about": "These values are gathered from the members' own records, and the series may have further members that aren't given here. A pair of members is compared in the methods that have both. The methods disagree on it if two put it in opposite orders, each by more than any stated margin, and it's otherwise too close to tell if one is within that margin. Signs are counted likewise. A percentage is null where the mean size is within the margin. Agreement between methods doesn't show that they're right.", "quantities": [{"quantity": "the largest rise on the whole way from the reactants to the products, any desorption included, in eV", "methods_and_checks": ["Plane-wave PAW DFT on slabs in the DFT code, with no zero-point terms. A learned potential proposed the structures, r²SCAN+rVV10 converged them, and any other method is a single point on those. This sort of step missed our check against measurements. Against 10 barriers from the gas to the dissociation of H₂, CH₄ and NH₃ on elemental metals, derived from experiments, r²SCAN+rVV10 was off by 0.34 eV on average (55% of their mean size), and too low in 9. Of 24 differences over 0.3 eV between those cases, r²SCAN+rVV10 had the right sign in 24, and was off by 0.26 eV (35%) on average. Most of the references are for a rigid face, where ours relaxes. That of H₂ on Ru is on the way in from the gas, where ours is a later saddle. No precursor was checked. RPBE has no dispersion term, so can put a state that dispersion binds, as it does a large adsorbed molecule, far too high. The methods' agreement is therefore also counted without it."], "members": [{"member": "Hf", "note": "Its own record lists a doubt.", "r²SCAN+rVV10": 0.08, "rev-vdW-DF2": 0.13, "RPBE": 0.45}, {"member": "Si", "note": "No saddle was found. Its own record lists a doubt.", "r²SCAN+rVV10": 0.0}, {"member": "Ti", "note": "A path with no barrier was found. The rise from the adsorbed complex is unknown."}]}, {"quantity": "the adsorption energy, in eV", "methods_and_checks": ["Plane-wave PAW DFT on slabs in the DFT code, with no zero-point terms. A learned potential proposed the structures, r²SCAN+rVV10 converged them, and any other method is a single point on those. This sort of step missed our check against measurements. Against 10 barriers from the gas to the dissociation of H₂, CH₄ and NH₃ on elemental metals, derived from experiments, r²SCAN+rVV10 was off by 0.34 eV on average (55% of their mean size), and too low in 9. Of 24 differences over 0.3 eV between those cases, r²SCAN+rVV10 had the right sign in 24, and was off by 0.26 eV (35%) on average. Most of the references are for a rigid face, where ours relaxes. That of H₂ on Ru is on the way in from the gas, where ours is a later saddle. No precursor was checked. RPBE has no dispersion term, so can put a state that dispersion binds, as it does a large adsorbed molecule, far too high. The methods' agreement is therefore also counted without it."], "members": [{"member": "Hf", "note": "Its own record lists a doubt.", "r²SCAN+rVV10": -3.09, "rev-vdW-DF2": -2.74, "RPBE": -1.12}, {"member": "Si", "note": "Its own record lists a doubt.", "r²SCAN+rVV10": -0.73, "rev-vdW-DF2": -0.56, "RPBE": 0.65}, {"member": "Ti", "note": "Its own record lists a doubt. On a finer k-mesh, r²SCAN+rVV10 gives -3.73 eV. A deeper minimum, in which a bond had already parted, isn't counted.", "r²SCAN+rVV10": -3.78, "rev-vdW-DF2": -3.39, "RPBE": -1.59}], "agreement": {"margin": 0.03, "all methods but RPBE": {"on_each_member's_sign": {"agree": 3, "disagree": 0}, "on_each_pair's_order": {"agree": 3, "disagree": 0}}, "all methods": {"on_each_member's_sign": {"agree": 2, "disagree": 1}, "on_each_pair's_order": {"agree": 3, "disagree": 0}}, "rev-vdW-DF2 against r²SCAN+rVV10": {"on_each_member's_sign": {"agree": 3, "disagree": 0}, "on_each_pair's_order": {"agree": 3, "disagree": 0}, "mean_difference": 0.303, "mean_absolute_difference_as_percent_of_the_mean_size": 12.0, "mean_absolute_difference_in_changes_between_members_as_percent_of_their_mean_size": 7.2}, "RPBE against r²SCAN+rVV10": {"on_each_member's_sign": {"agree": 2, "disagree": 1}, "on_each_pair's_order": {"agree": 3, "disagree": 0}, "mean_difference": 1.85, "mean_absolute_difference_as_percent_of_the_mean_size": 72.9, "mean_absolute_difference_in_changes_between_members_as_percent_of_their_mean_size": 26.6}}}, {"quantity": "the reaction energy, in eV", "methods_and_checks": ["Plane-wave PAW DFT on slabs in the DFT code, with no zero-point terms. A learned potential proposed the structures, r²SCAN+rVV10 converged them, and any other method is a single point on those. This sort of step missed our check against measurements. Against 10 barriers from the gas to the dissociation of H₂, CH₄ and NH₃ on elemental metals, derived from experiments, r²SCAN+rVV10 was off by 0.34 eV on average (55% of their mean size), and too low in 9. Of 24 differences over 0.3 eV between those cases, r²SCAN+rVV10 had the right sign in 24, and was off by 0.26 eV (35%) on average. Most of the references are for a rigid face, where ours relaxes. That of H₂ on Ru is on the way in from the gas, where ours is a later saddle. No precursor was checked. RPBE has no dispersion term, so can put a state that dispersion binds, as it does a large adsorbed molecule, far too high. The methods' agreement is therefore also counted without it."], "members": [{"member": "Hf", "note": "Its own record lists a doubt.", "r²SCAN+rVV10": -3.2, "rev-vdW-DF2": -2.79, "RPBE": -1.17}, {"member": "Si", "note": "Its own record lists a doubt.", "r²SCAN+rVV10": -3.55, "rev-vdW-DF2": -3.25, "RPBE": -1.78}, {"member": "Ti", "note": "Its own record lists a doubt. On a finer k-mesh, r²SCAN+rVV10 gives -3.73 eV. A deeper minimum, in which a bond had already parted, isn't counted.", "r²SCAN+rVV10": -3.79, "rev-vdW-DF2": -3.35, "RPBE": -1.79}], "agreement": {"margin": 0.03, "all methods but RPBE": {"on_each_member's_sign": {"agree": 3, "disagree": 0}, "on_each_pair's_order": {"agree": 3, "disagree": 0}}, "all methods": {"on_each_member's_sign": {"agree": 3, "disagree": 0}, "on_each_pair's_order": {"agree": 2, "disagree": 0, "too_close_to_tell": 1}}, "rev-vdW-DF2 against r²SCAN+rVV10": {"on_each_member's_sign": {"agree": 3, "disagree": 0}, "on_each_pair's_order": {"agree": 3, "disagree": 0}, "mean_difference": 0.383, "mean_absolute_difference_as_percent_of_the_mean_size": 10.9, "mean_absolute_difference_in_changes_between_members_as_percent_of_their_mean_size": 23.7}, "RPBE against r²SCAN+rVV10": {"on_each_member's_sign": {"agree": 3, "disagree": 0}, "on_each_pair's_order": {"agree": 2, "disagree": 0, "too_close_to_tell": 1}, "mean_difference": 1.93, "mean_absolute_difference_as_percent_of_the_mean_size": 55.0, "mean_absolute_difference_in_changes_between_members_as_percent_of_their_mean_size": 44.1}}}]}